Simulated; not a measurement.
{"material": "amorphous Al₂Sn₂O₇ on GaN", "family": "amorphous insulators on GaN and silicon carbide", "design": {"channel": "GaN", "host": "Al", "guest": "Sn", "share": 0.5, "nitrogen": 0}, "what": "one periodic stack of amorphous Al₂Sn₂O₇ and GaN(0001), with two interfaces", "formula": "Al22Ga120Sn22H18N120O86", "method": "Quenched from the melt with the learned potential PET-MAD, and partly relaxed in r²SCAN with the channel's inner planes held. The barriers use this stack's line-up, HSE06 edges for the channel, and dielectric-dependent PBE0 edges for the vibrating glass. The channel is two mirrored halves, whose backs are capped with hydrogen and face each other across a gap.", "check_against_measurements": {"summary": "Barriers for holes were compared with 18 photoemission values from three groups, mostly of simple oxides on GaN. A change of insulator within one group's values was 0.63 eV off, against 1.03 eV for predicting no change, but among the metal oxides alone it was hardly better than predicting no change. Barriers for electrons failed the same check (1.6 eV off, no better than no change), and oxynitrides, the interface's own dipole and the other properties are unchecked.", "properties": {"barrier for holes": {"bar": "missed, with an error in a change of 0.63 eV, where 0.5 was allowed and predicting no change gives 1.03", "least_change_taken_as_resolved": "0.65 eV"}}, "failed": {"barrier for electrons": "an error in a change of 1.63 eV, against a bar of 0.50 and 1.60 for predicting no change"}}, "known_limit": "Against 12 measured cases on GaN and SiC, ten of this method's conduction edges were within about 0.8 eV, as often high as low. MgO's was about 3 eV too low, and that of an oxide of Al and Ti 1.5 eV too high. So a change in the barrier for electrons between insulators was no better than predicting none.", "caveats": ["By our own rule, a cell is partly crystallised if its cations' strongest Bragg peak is over half a perfect crystal's. Glassy ones have 0.15 to 0.4 of it, and some lie between.", "The hybrid's gaps of these glasses can miss those of real films by about 2 eV either way. Silica's is 9.9 eV against a measured 8.9 (Afanas'ev and Stesmans, 2000), and MgO's barriers on GaN are 2.3 eV for holes and 0.1 for electrons, against a measured 1.2 and 2.8 (Supardan and colleagues, 2019)."], "against_photoemission": "This very pair wasn't compared. In the check's Al₂O₃ on GaN, the insulator's conduction edge over the channel's valence edge is 0.13 eV above the median of 3 series of measurements (whose values span 0.8 eV), and the barrier for holes is within 0.1 eV of the median of 2 series of measurements (whose values span 0.8 eV). In the check's Al₀.₆₄Ti₀.₃₆O₁.₆₈ on GaN, the insulator's conduction edge over the channel's valence edge is 1.55 eV above one group's measured value, and the barrier for holes is 0.66 eV above one group's measured value. This design may miss by another amount.", "quench_ps": 13.8, "partly_crystallised": false, "strongest_bragg_peak_of_the_cations": 0.272, "barriers_ev": {"electrons": -0.399, "holes": 1.583}, "r2scan_gap_at_one_k_point_ev": 2.142, "largest_force_left_ev_angstrom": 0.082, "structure_from_learned_potential": {"lattice_angstrom": [[9.567, 5.524, 0.0], [-9.567, 5.524, 0.0], [0.0, 0.0, 46.28]], "sites_fractional": [["Ga", 0.9966, 0.4937, 0.607], ["Ga", 0.1661, 0.8312, 0.6039], ["Ga", 0.0002, 0.9951, 0.6058], ["Ga", 0.1609, 0.3287, 0.6077], ["Ga", 0.3243, 0.661, 0.607], ["Ga", 0.3361, 0.1622, 0.607], ["Ga", 0.487, 0.4866, 0.6092], ["Ga", 0.6652, 0.8289, 0.6075], ["Ga", 0.4996, 0.9952, 0.6054], ["Ga", 0.666, 0.3311, 0.6053], ["Ga", 0.8327, 0.6618, 0.6043], ["Ga", 0.8278, 0.1612, 0.6045], ["N", 0.1591, 0.6611, 0.5918], ["N", 0.3343, 0.9965, 0.5916], ["N", 0.1688, 0.1652, 0.5937], ["N", 0.3281, 0.4945, 0.5933], ["N", 0.4949, 0.8254, 0.5928], ["N", 0.4989, 0.3306, 0.5924], ["N", 0.659, 0.6567, 0.5947], ["N", 0.8344, 0.997, 0.592], ["N", 0.6628, 0.1633, 0.5916], ["N", 0.8327, 0.4949, 0.5913], ["N", 0.9983, 0.83, 0.5908], ["N", 0.9971, 0.3286, 0.5924], ["Ga", 0.1655, 0.6655, 0.5501], ["Ga", 0.3339, 0.0002, 0.5499], ["Ga", 0.1674, 0.1669, 0.551], ["Ga", 0.333, 0.4992, 0.551], ["Ga", 0.4991, 0.8319, 0.5506], ["Ga", 0.4998, 0.3335, 0.5505], ["Ga", 0.6647, 0.6648, 0.5513], ["Ga", 0.8337, 0.9993, 0.5502], ["Ga", 0.6659, 0.1664, 0.5497], ["Ga", 0.8338, 0.4992, 0.5499], ["Ga", 1.0, 0.8332, 0.5495], ["Ga", 0.0003, 0.3333, 0.5503], ["N", 0.0, 0.5, 0.5363], ["N", 0.1667, 0.8333, 0.5363], ["N", 0.0, 0.0, 0.5363], ["N", 0.1667, 0.3333, 0.5363], ["N", 0.3333, 0.6667, 0.5363], ["N", 0.3333, 0.1667, 0.5363], ["N", 0.5, 0.5, 0.5363], ["N", 0.6667, 0.8333, 0.5363], ["N", 0.5, 0.0, 0.5363], ["N", 0.6667, 0.3333, 0.5363], ["N", 0.8333, 0.6667, 0.5363], ["N", 0.8333, 0.1667, 0.5363], ["Ga", 0.0, 0.5, 0.494], ["Ga", 0.1667, 0.8333, 0.494], ["Ga", 0.0, 0.0, 0.494], ["Ga", 0.1667, 0.3333, 0.494], ["Ga", 0.3333, 0.6667, 0.494], ["Ga", 0.3333, 0.1667, 0.494], ["Ga", 0.5, 0.5, 0.494], ["Ga", 0.6667, 0.8333, 0.494], ["Ga", 0.5, 0.0, 0.494], ["Ga", 0.6667, 0.3333, 0.494], ["Ga", 0.8333, 0.6667, 0.494], ["Ga", 0.8333, 0.1667, 0.494], ["N", 0.1667, 0.6667, 0.4802], ["N", 0.3333, 1.0, 0.4802], ["N", 0.1667, 0.1667, 0.4802], ["N", 0.3333, 0.5, 0.4802], ["N", 0.5, 0.8333, 0.4802], ["N", 0.5, 0.3333, 0.4802], ["N", 0.6667, 0.6667, 0.4802], ["N", 0.8333, 1.0, 0.4802], ["N", 0.6667, 0.1667, 0.4802], ["N", 0.8333, 0.5, 0.4802], ["N", 0.0, 0.8333, 0.4802], ["N", 1.0, 0.3333, 0.4802], ["Ga", 0.1667, 0.6667, 0.4379], ["Ga", 0.3333, 1.0, 0.4379], ["Ga", 0.1667, 0.1667, 0.4379], ["Ga", 0.3333, 0.5, 0.4379], ["Ga", 0.5, 0.8333, 0.4379], ["Ga", 0.5, 0.3333, 0.4379], ["Ga", 0.6667, 0.6667, 0.4379], ["Ga", 0.8333, 1.0, 0.4379], ["Ga", 0.6667, 0.1667, 0.4379], ["Ga", 0.8333, 0.5, 0.4379], ["Ga", 0.0, 0.8333, 0.4379], ["Ga", 1.0, 0.3333, 0.4379], ["N", 0.0, 0.5, 0.4241], ["N", 0.1667, 0.8333, 0.4241], ["N", 0.0, 0.0, 0.4241], ["N", 0.1667, 0.3333, 0.4241], ["N", 0.3333, 0.6667, 0.4241], ["N", 0.3333, 0.1667, 0.4241], ["N", 0.5, 0.5, 0.4241], ["N", 0.6667, 0.8333, 0.4241], ["N", 0.5, 0.0, 0.4241], ["N", 0.6667, 0.3333, 0.4241], ["N", 0.8333, 0.6667, 0.4241], ["N", 0.8333, 0.1667, 0.4241], ["Ga", 0.0, 0.5, 0.3818], ["Ga", 0.1667, 0.8333, 0.3818], ["Ga", 0.0, 0.0, 0.3818], ["Ga", 0.1667, 0.3333, 0.3818], ["Ga", 0.3333, 0.6667, 0.3818], ["Ga", 0.3333, 0.1667, 0.3818], ["Ga", 0.5, 0.5, 0.3818], ["Ga", 0.6667, 0.8333, 0.3818], ["Ga", 0.5, 0.0, 0.3818], ["Ga", 0.6667, 0.3333, 0.3818], ["Ga", 0.8333, 0.6667, 0.3818], ["Ga", 0.8333, 0.1667, 0.3818], ["N", 0.1667, 0.6667, 0.368], ["N", 0.3333, 1.0, 0.368], ["N", 0.1667, 0.1667, 0.368], ["N", 0.3333, 0.5, 0.368], ["N", 0.5, 0.8333, 0.368], ["N", 0.5, 0.3333, 0.368], ["N", 0.6667, 0.6667, 0.368], ["N", 0.8333, 1.0, 0.368], ["N", 0.6667, 0.1667, 0.368], ["N", 0.8333, 0.5, 0.368], ["N", 0.0, 0.8333, 0.368], ["N", 1.0, 0.3333, 0.368], ["H", 0.3333, 1.0, 0.3459], ["H", 0.1667, 0.1667, 0.3459], ["H", 0.3333, 0.5, 0.3459], ["H", 0.5, 0.8333, 0.3459], ["H", 0.6667, 0.6667, 0.3459], ["H", 0.6667, 0.1667, 0.3459], ["H", 0.8333, 0.5, 0.3459], ["H", 0.0, 0.8333, 0.3459], ["H", 1.0, 0.3333, 0.3459], ["Ga", 0.9981, 0.4969, 0.0014], ["Ga", 0.1661, 0.8305, 0.0008], ["Ga", 0.993, 0.9947, 0.9973], ["Ga", 0.1645, 0.3303, 0.0001], ["Ga", 0.3323, 0.6655, 0.0015], ["Ga", 0.333, 0.1677, 0.9991], ["Ga", 0.4994, 0.4997, 0.0002], ["Ga", 0.6666, 0.8335, 0.0005], ["Ga", 0.4963, 0.9999, 0.998], ["Ga", 0.6658, 0.3329, 0.9985], ["Ga", 0.8335, 0.6626, 0.9982], ["Ga", 0.8298, 0.1619, 0.0019], ["N", 0.1653, 0.664, 0.0145], ["N", 0.3302, 1.0, 0.0138], ["N", 0.162, 0.16, 0.0127], ["N", 0.3329, 0.4981, 0.0143], ["N", 0.4996, 0.8348, 0.0139], ["N", 0.4994, 0.3337, 0.0135], ["N", 0.6679, 0.6656, 0.0132], ["N", 0.8319, 0.9957, 0.0148], ["N", 0.6635, 0.1663, 0.0133], ["N", 0.8317, 0.4974, 0.0141], ["N", 0.9985, 0.8315, 0.0129], ["N", 0.9977, 0.3308, 0.0147], ["Ga", 0.1665, 0.6665, 0.0564], ["Ga", 0.3334, 0.0004, 0.0556], ["Ga", 0.1657, 0.1648, 0.0551], ["Ga", 0.3334, 0.4995, 0.0561], ["Ga", 0.5005, 0.8345, 0.0558], ["Ga", 0.5001, 0.3333, 0.0556], ["Ga", 0.6673, 0.6665, 0.0555], ["Ga", 0.8338, 0.9992, 0.0563], ["Ga", 0.6658, 0.1668, 0.0555], ["Ga", 0.8327, 0.4997, 0.0558], ["Ga", 0.9995, 0.8335, 0.0552], ["Ga", 0.0, 0.3331, 0.0563], ["N", 0.0, 0.5, 0.0699], ["N", 0.1667, 0.8333, 0.0699], ["N", 0.0, 0.0, 0.0699], ["N", 0.1667, 0.3333, 0.0699], ["N", 0.3333, 0.6667, 0.0699], ["N", 0.3333, 0.1667, 0.0699], ["N", 0.5, 0.5, 0.0699], ["N", 0.6667, 0.8333, 0.0699], ["N", 0.5, 0.0, 0.0699], ["N", 0.6667, 0.3333, 0.0699], ["N", 0.8333, 0.6667, 0.0699], ["N", 0.8333, 0.1667, 0.0699], ["Ga", 0.0, 0.5, 0.1122], ["Ga", 0.1667, 0.8333, 0.1122], ["Ga", 0.0, 0.0, 0.1122], ["Ga", 0.1667, 0.3333, 0.1122], ["Ga", 0.3333, 0.6667, 0.1122], ["Ga", 0.3333, 0.1667, 0.1122], ["Ga", 0.5, 0.5, 0.1122], ["Ga", 0.6667, 0.8333, 0.1122], ["Ga", 0.5, 0.0, 0.1122], ["Ga", 0.6667, 0.3333, 0.1122], ["Ga", 0.8333, 0.6667, 0.1122], ["Ga", 0.8333, 0.1667, 0.1122], ["N", 0.1667, 0.6667, 0.1261], ["N", 0.3333, 1.0, 0.1261], ["N", 0.1667, 0.1667, 0.1261], ["N", 0.3333, 0.5, 0.1261], ["N", 0.5, 0.8333, 0.1261], ["N", 0.5, 0.3333, 0.1261], ["N", 0.6667, 0.6667, 0.1261], ["N", 0.8333, 1.0, 0.1261], ["N", 0.6667, 0.1667, 0.1261], ["N", 0.8333, 0.5, 0.1261], ["N", 0.0, 0.8333, 0.1261], ["N", 1.0, 0.3333, 0.1261], ["Ga", 0.1667, 0.6667, 0.1684], ["Ga", 0.3333, 1.0, 0.1684], ["Ga", 0.1667, 0.1667, 0.1684], ["Ga", 0.3333, 0.5, 0.1684], ["Ga", 0.5, 0.8333, 0.1684], ["Ga", 0.5, 0.3333, 0.1684], ["Ga", 0.6667, 0.6667, 0.1684], ["Ga", 0.8333, 1.0, 0.1684], ["Ga", 0.6667, 0.1667, 0.1684], ["Ga", 0.8333, 0.5, 0.1684], ["Ga", 0.0, 0.8333, 0.1684], ["Ga", 1.0, 0.3333, 0.1684], ["N", 0.0, 0.5, 0.1822], ["N", 0.1667, 0.8333, 0.1822], ["N", 0.0, 0.0, 0.1822], ["N", 0.1667, 0.3333, 0.1822], ["N", 0.3333, 0.6667, 0.1822], ["N", 0.3333, 0.1667, 0.1822], ["N", 0.5, 0.5, 0.1822], ["N", 0.6667, 0.8333, 0.1822], ["N", 0.5, 0.0, 0.1822], ["N", 0.6667, 0.3333, 0.1822], ["N", 0.8333, 0.6667, 0.1822], ["N", 0.8333, 0.1667, 0.1822], ["Ga", 0.0, 0.5, 0.2245], ["Ga", 0.1667, 0.8333, 0.2245], ["Ga", 0.0, 0.0, 0.2245], ["Ga", 0.1667, 0.3333, 0.2245], ["Ga", 0.3333, 0.6667, 0.2245], ["Ga", 0.3333, 0.1667, 0.2245], ["Ga", 0.5, 0.5, 0.2245], ["Ga", 0.6667, 0.8333, 0.2245], ["Ga", 0.5, 0.0, 0.2245], ["Ga", 0.6667, 0.3333, 0.2245], ["Ga", 0.8333, 0.6667, 0.2245], ["Ga", 0.8333, 0.1667, 0.2245], ["N", 0.1667, 0.6667, 0.2383], ["N", 0.3333, 1.0, 0.2383], ["N", 0.1667, 0.1667, 0.2383], ["N", 0.3333, 0.5, 0.2383], ["N", 0.5, 0.8333, 0.2383], ["N", 0.5, 0.3333, 0.2383], ["N", 0.6667, 0.6667, 0.2383], ["N", 0.8333, 1.0, 0.2383], ["N", 0.6667, 0.1667, 0.2383], ["N", 0.8333, 0.5, 0.2383], ["N", 0.0, 0.8333, 0.2383], ["N", 1.0, 0.3333, 0.2383], ["H", 0.3333, 1.0, 0.2603], ["H", 0.1667, 0.1667, 0.2603], ["H", 0.3333, 0.5, 0.2603], ["H", 0.5, 0.8333, 0.2603], ["H", 0.6667, 0.6667, 0.2603], ["H", 0.6667, 0.1667, 0.2603], ["H", 0.8333, 0.5, 0.2603], ["H", 0.0, 0.8333, 0.2603], ["H", 1.0, 0.3333, 0.2603], ["O", 0.1948, 0.9434, 0.6998], ["O", 0.9408, 0.9502, 0.9579], ["O", 0.6865, 0.3679, 0.6449], ["Al", 0.3156, 0.5033, 0.8993], ["O", 0.9398, 0.1447, 0.9144], ["O", 0.2092, 0.8311, 0.7624], ["O", 0.0016, 0.3854, 0.6961], ["O", 0.153, 0.6114, 0.7262], ["Sn", 0.9828, 0.8158, 0.9323], ["O", 0.6897, 0.8839, 0.7977], ["O", 0.7498, 0.1382, 0.8093], ["O", 0.7656, 0.8559, 0.7408], ["Al", 0.0776, 0.3052, 0.846], ["O", 0.3362, 0.8357, 0.9129], ["Sn", 0.943, 0.7608, 0.8162], ["Sn", 0.5083, 0.8553, 0.8895], ["O", 0.9786, 0.3871, 0.7742], ["O", 0.0017, 0.4929, 0.9608], ["O", 0.2625, 0.6089, 0.6435], ["O", 0.9229, 0.9135, 0.8364], ["O", 0.4304, 0.7167, 0.7388], ["O", 0.5017, 0.5193, 0.9591], ["O", 0.5925, 0.6619, 0.6928], ["O", 0.434, 0.8624, 0.7996], ["O", 0.1694, 0.4958, 0.9165], ["Sn", 0.583, 0.047, 0.7831], ["O", 0.9042, 0.102, 0.6861], ["Al", 0.0157, 0.8074, 0.6617], ["O", 0.1721, 0.8204, 0.9605], ["O", 0.5166, 0.9948, 0.6461], ["O", 0.8574, 0.6496, 0.9592], ["Al", 0.5517, 0.1969, 0.8764], ["O", 0.3582, 0.1873, 0.9592], ["O", 0.3438, 0.6696, 0.9614], ["O", 0.3436, 0.8139, 0.6907], ["O", 0.9897, 0.1933, 0.745], ["O", 0.9068, 0.685, 0.7385], ["Sn", 0.1783, 0.6012, 0.6806], ["Al", 0.6734, 0.9971, 0.6607], ["O", 0.4517, 0.1519, 0.6968], ["Al", 0.8073, 0.0066, 0.8281], ["O", 0.1201, 0.3025, 0.6481], ["O", 0.5443, 0.5414, 0.8587], ["Al", 0.4786, 0.8651, 0.7168], ["O", 0.3857, 0.7265, 0.8583], ["Sn", 0.7148, 0.6275, 0.8824], ["O", 0.9606, 0.4489, 0.6471], ["Sn", 0.1791, 0.6654, 0.9352], ["O", 0.7912, 0.6963, 0.7905], ["Al", 0.8363, 0.488, 0.9361], ["O", 0.6818, 0.366, 0.8084], ["O", 0.1657, 0.1923, 0.8459], ["Sn", 0.535, 0.3391, 0.6731], ["O", 0.0255, 0.6628, 0.6833], ["Al", 0.5046, 0.2727, 0.8119], ["O", 0.1814, 0.8477, 0.6441], ["O", 0.9268, 0.8497, 0.6908], ["Sn", 0.7918, 0.1634, 0.8896], ["Al", 0.0103, 0.0292, 0.6784], ["O", 0.2739, 0.4213, 0.7486], ["O", 0.6556, 0.8282, 0.96], ["Sn", 0.0957, 0.7656, 0.7253], ["O", 0.1604, 0.3257, 0.9614], ["Al", 0.3373, 0.7695, 0.7667], ["Sn", 0.3643, 0.3439, 0.858], ["Sn", 0.8121, 0.0411, 0.7255], ["O", 0.9979, 0.4191, 0.8383], ["Al", 0.0704, 0.0598, 0.821], ["O", 0.6377, 0.9761, 0.699], ["O", 0.7321, 0.3079, 0.8689], ["Sn", 0.5047, 0.3559, 0.935], ["Al", 0.0814, 0.5049, 0.8039], ["O", 0.4048, 0.3539, 0.703], ["Al", 0.6781, 0.7401, 0.7747], ["O", 0.6844, 0.8637, 0.6451], ["O", 0.903, 0.1566, 0.8556], ["O", 0.458, 0.2292, 0.85], ["O", 0.6027, 0.5908, 0.7481], ["O", 0.6743, 0.3703, 0.9593], ["Al", 0.293, 0.1445, 0.7134], ["O", 0.463, 0.9488, 0.7476], ["O", 0.4847, 0.013, 0.9596], ["Sn", 0.0825, 0.403, 0.7364], ["O", 0.4418, 0.1151, 0.7916], ["O", 0.9941, 0.6097, 0.8104], ["Al", 0.2696, 0.3449, 0.6728], ["O", 0.3946, 0.3473, 0.8106], ["O", 0.1605, 0.9679, 0.9161], ["O", 0.4743, 0.1864, 0.91], ["O", 0.3786, 0.155, 0.6453], ["O", 0.1766, 0.1675, 0.6888], ["Sn", 0.5166, 0.7737, 0.8257], ["Al", 0.8482, 0.5119, 0.6635], ["Sn", 0.7589, 0.6861, 0.7146], ["O", 0.9614, 0.1107, 0.8027], ["O", 0.745, 0.1274, 0.7548], ["O", 0.2385, 0.4275, 0.8658], ["O", 0.506, 0.6339, 0.7968], ["Al", 0.2648, 0.0068, 0.7758], ["O", 0.2436, 0.6079, 0.7856], ["Al", 0.8115, 0.9931, 0.9404], ["O", 0.8464, 0.624, 0.8525], ["Sn", 0.3515, 0.9831, 0.6687], ["O", 0.8055, 0.1625, 0.6446], ["O", 0.2702, 0.4846, 0.6939], ["Sn", 0.8313, 0.4432, 0.8367], ["Sn", 0.0041, 0.3151, 0.94], ["O", 0.8419, 0.1427, 0.9633], ["O", 0.8236, 0.7929, 0.9062], ["O", 0.6847, 0.9735, 0.9127], ["O", 0.5726, 0.0519, 0.875], ["Sn", 0.3384, 0.0096, 0.9349], ["O", 0.4242, 0.4149, 0.6478], ["O", 0.6671, 0.8887, 0.8539], ["Sn", 0.4423, 0.5497, 0.721], ["O", 0.4705, 0.6651, 0.9102], ["O", 0.8785, 0.6621, 0.6426], ["Al", 0.8946, 0.1984, 0.7808], ["O", 0.8526, 0.3339, 0.9187], ["Sn", 0.327, 0.4633, 0.79], ["Al", 0.5014, 0.6774, 0.9478], ["O", 0.3786, 0.3792, 0.9042], ["O", 0.1534, 0.3813, 0.8112], ["O", 0.0228, 0.9675, 0.6443], ["O", 0.2581, 0.1107, 0.7493], ["O", 0.9963, 0.641, 0.9171], ["O", 0.1345, 0.9593, 0.8037], ["O", 0.6899, 0.4824, 0.9117], ["Al", 0.9591, 0.2832, 0.664], ["O", 0.7248, 0.4946, 0.6914]]}, "structure_after_r2scan": {"lattice_angstrom": [[9.567, 5.524, 0.0], [-9.567, 5.524, 0.0], [0.0, 0.0, 46.28]], "sites_fractional": [["Ga", 0.9988, 0.4975, 0.6068], ["Ga", 0.1694, 0.8351, 0.6041], ["Ga", 0.0036, 0.9995, 0.6056], ["Ga", 0.1644, 0.3326, 0.6075], ["Ga", 0.3275, 0.6644, 0.6071], ["Ga", 0.3394, 0.1667, 0.6068], ["Ga", 0.4907, 0.4917, 0.6088], ["Ga", 0.6682, 0.8338, 0.6077], ["Ga", 0.5024, 0.9986, 0.6054], ["Ga", 0.6689, 0.335, 0.6055], ["Ga", 0.8356, 0.6661, 0.6043], ["Ga", 0.8314, 0.1656, 0.6048], ["N", 0.162, 0.6643, 0.5922], ["N", 0.3373, 0.0004, 0.5917], ["N", 0.1719, 0.1694, 0.5936], ["N", 0.3306, 0.498, 0.5935], ["N", 0.4977, 0.8291, 0.5928], ["N", 0.5023, 0.335, 0.5925], ["N", 0.6624, 0.6616, 0.5949], ["N", 0.8374, 0.0014, 0.5921], ["N", 0.6659, 0.167, 0.5919], ["N", 0.8351, 0.4986, 0.5915], ["N", 0.0016, 0.834, 0.591], ["N", 0.0001, 0.3324, 0.5926], ["Ga", 0.1658, 0.6659, 0.5502], ["Ga", 0.3343, 0.0005, 0.5498], ["Ga", 0.1676, 0.1674, 0.5508], ["Ga", 0.3332, 0.4996, 0.5509], ["Ga", 0.4994, 0.8323, 0.5506], ["Ga", 0.5003, 0.3339, 0.5504], ["Ga", 0.665, 0.6655, 0.5512], ["Ga", 0.8339, 0.9999, 0.5502], ["Ga", 0.6662, 0.1668, 0.5498], ["Ga", 0.834, 0.4996, 0.5498], ["Ga", 0.0003, 0.8336, 0.5495], ["Ga", 0.0004, 0.3335, 0.5503], ["N", 0.0, 0.5, 0.5363], ["N", 0.1667, 0.8333, 0.5363], ["N", 0.0, 0.0, 0.5363], ["N", 0.1667, 0.3333, 0.5363], ["N", 0.3333, 0.6667, 0.5363], ["N", 0.3333, 0.1667, 0.5363], ["N", 0.5, 0.5, 0.5363], ["N", 0.6667, 0.8333, 0.5363], ["N", 0.5, 0.0, 0.5363], ["N", 0.6667, 0.3333, 0.5363], ["N", 0.8333, 0.6667, 0.5363], ["N", 0.8333, 0.1667, 0.5363], ["Ga", 0.0, 0.5, 0.494], ["Ga", 0.1667, 0.8333, 0.494], ["Ga", 0.0, 0.0, 0.494], ["Ga", 0.1667, 0.3333, 0.494], ["Ga", 0.3333, 0.6667, 0.494], ["Ga", 0.3333, 0.1667, 0.494], ["Ga", 0.5, 0.5, 0.494], ["Ga", 0.6667, 0.8333, 0.494], ["Ga", 0.5, 0.0, 0.494], ["Ga", 0.6667, 0.3333, 0.494], ["Ga", 0.8333, 0.6667, 0.494], ["Ga", 0.8333, 0.1667, 0.494], ["N", 0.1667, 0.6667, 0.4802], ["N", 0.3333, 1.0, 0.4802], ["N", 0.1667, 0.1667, 0.4802], ["N", 0.3333, 0.5, 0.4802], ["N", 0.5, 0.8333, 0.4802], ["N", 0.5, 0.3333, 0.4802], ["N", 0.6667, 0.6667, 0.4802], ["N", 0.8333, 1.0, 0.4802], ["N", 0.6667, 0.1667, 0.4802], ["N", 0.8333, 0.5, 0.4802], ["N", 0.0, 0.8333, 0.4802], ["N", 1.0, 0.3333, 0.4802], ["Ga", 0.1667, 0.6667, 0.4379], ["Ga", 0.3333, 1.0, 0.4379], ["Ga", 0.1667, 0.1667, 0.4379], ["Ga", 0.3333, 0.5, 0.4379], ["Ga", 0.5, 0.8333, 0.4379], ["Ga", 0.5, 0.3333, 0.4379], ["Ga", 0.6667, 0.6667, 0.4379], ["Ga", 0.8333, 1.0, 0.4379], ["Ga", 0.6667, 0.1667, 0.4379], ["Ga", 0.8333, 0.5, 0.4379], ["Ga", 0.0, 0.8333, 0.4379], ["Ga", 1.0, 0.3333, 0.4379], ["N", 0.0, 0.5, 0.4241], ["N", 0.1667, 0.8333, 0.4241], ["N", 0.0, 0.0, 0.4241], ["N", 0.1667, 0.3333, 0.4241], ["N", 0.3333, 0.6667, 0.4241], ["N", 0.3333, 0.1667, 0.4241], ["N", 0.5, 0.5, 0.4241], ["N", 0.6667, 0.8333, 0.4241], ["N", 0.5, 0.0, 0.4241], ["N", 0.6667, 0.3333, 0.4241], ["N", 0.8333, 0.6667, 0.4241], ["N", 0.8333, 0.1667, 0.4241], ["Ga", 0.0, 0.5, 0.3818], ["Ga", 0.1667, 0.8333, 0.3818], ["Ga", 0.0, 0.0, 0.3818], ["Ga", 0.1667, 0.3333, 0.3818], ["Ga", 0.3333, 0.6667, 0.3818], ["Ga", 0.3333, 0.1667, 0.3818], ["Ga", 0.5, 0.5, 0.3818], ["Ga", 0.6667, 0.8333, 0.3818], ["Ga", 0.5, 0.0, 0.3818], ["Ga", 0.6667, 0.3333, 0.3818], ["Ga", 0.8333, 0.6667, 0.3818], ["Ga", 0.8333, 0.1667, 0.3818], ["N", 0.1667, 0.6667, 0.368], ["N", 0.3333, 1.0, 0.368], ["N", 0.1667, 0.1667, 0.368], ["N", 0.3333, 0.5, 0.368], ["N", 0.5, 0.8333, 0.368], ["N", 0.5, 0.3333, 0.368], ["N", 0.6667, 0.6667, 0.368], ["N", 0.8333, 1.0, 0.368], ["N", 0.6667, 0.1667, 0.368], ["N", 0.8333, 0.5, 0.368], ["N", 0.0, 0.8333, 0.368], ["N", 1.0, 0.3333, 0.368], ["H", 0.3333, 1.0, 0.3459], ["H", 0.1667, 0.1667, 0.3459], ["H", 0.3333, 0.5, 0.3459], ["H", 0.5, 0.8333, 0.3459], ["H", 0.6667, 0.6667, 0.3459], ["H", 0.6667, 0.1667, 0.3459], ["H", 0.8333, 0.5, 0.3459], ["H", 0.0, 0.8333, 0.3459], ["H", 1.0, 0.3333, 0.3459], ["Ga", 0.0002, 0.5009, 0.0017], ["Ga", 0.1683, 0.8348, 0.0012], ["Ga", 0.9949, 0.9983, 0.9979], ["Ga", 0.1665, 0.3341, 0.0004], ["Ga", 0.334, 0.6692, 0.0017], ["Ga", 0.3354, 0.1722, 0.9993], ["Ga", 0.5012, 0.504, 0.0004], ["Ga", 0.6688, 0.8376, 0.0007], ["Ga", 0.4983, 0.0038, 0.9981], ["Ga", 0.6682, 0.3374, 0.9987], ["Ga", 0.8357, 0.6664, 0.9985], ["Ga", 0.8319, 0.1659, 0.0021], ["N", 0.1674, 0.668, 0.0144], ["N", 0.3326, 0.0041, 0.0137], ["N", 0.1642, 0.1639, 0.0126], ["N", 0.3347, 0.5018, 0.0143], ["N", 0.5014, 0.8383, 0.0139], ["N", 0.5017, 0.3379, 0.0134], ["N", 0.6701, 0.6693, 0.0132], ["N", 0.8339, 0.9995, 0.0148], ["N", 0.6653, 0.17, 0.0132], ["N", 0.8339, 0.5012, 0.0141], ["N", 0.0003, 0.835, 0.013], ["N", 0.9998, 0.3346, 0.0147], ["Ga", 0.1667, 0.6668, 0.0565], ["Ga", 0.3337, 0.0009, 0.0558], ["Ga", 0.1659, 0.1653, 0.0553], ["Ga", 0.3335, 0.4999, 0.0563], ["Ga", 0.5006, 0.8349, 0.0559], ["Ga", 0.5004, 0.3338, 0.0557], ["Ga", 0.6676, 0.667, 0.0557], ["Ga", 0.8338, 0.9995, 0.0564], ["Ga", 0.6659, 0.1671, 0.0556], ["Ga", 0.8329, 0.5, 0.056], ["Ga", 0.9996, 0.8338, 0.0554], ["Ga", 0.0002, 0.3335, 0.0564], ["N", 0.0, 0.5, 0.0699], ["N", 0.1667, 0.8333, 0.0699], ["N", 0.0, 0.0, 0.0699], ["N", 0.1667, 0.3333, 0.0699], ["N", 0.3333, 0.6667, 0.0699], ["N", 0.3333, 0.1667, 0.0699], ["N", 0.5, 0.5, 0.0699], ["N", 0.6667, 0.8333, 0.0699], ["N", 0.5, 0.0, 0.0699], ["N", 0.6667, 0.3333, 0.0699], ["N", 0.8333, 0.6667, 0.0699], ["N", 0.8333, 0.1667, 0.0699], ["Ga", 0.0, 0.5, 0.1122], ["Ga", 0.1667, 0.8333, 0.1122], ["Ga", 0.0, 0.0, 0.1122], ["Ga", 0.1667, 0.3333, 0.1122], ["Ga", 0.3333, 0.6667, 0.1122], ["Ga", 0.3333, 0.1667, 0.1122], ["Ga", 0.5, 0.5, 0.1122], ["Ga", 0.6667, 0.8333, 0.1122], ["Ga", 0.5, 0.0, 0.1122], ["Ga", 0.6667, 0.3333, 0.1122], ["Ga", 0.8333, 0.6667, 0.1122], ["Ga", 0.8333, 0.1667, 0.1122], ["N", 0.1667, 0.6667, 0.1261], ["N", 0.3333, 1.0, 0.1261], ["N", 0.1667, 0.1667, 0.1261], ["N", 0.3333, 0.5, 0.1261], ["N", 0.5, 0.8333, 0.1261], ["N", 0.5, 0.3333, 0.1261], ["N", 0.6667, 0.6667, 0.1261], ["N", 0.8333, 1.0, 0.1261], ["N", 0.6667, 0.1667, 0.1261], ["N", 0.8333, 0.5, 0.1261], ["N", 0.0, 0.8333, 0.1261], ["N", 1.0, 0.3333, 0.1261], ["Ga", 0.1667, 0.6667, 0.1684], ["Ga", 0.3333, 1.0, 0.1684], ["Ga", 0.1667, 0.1667, 0.1684], ["Ga", 0.3333, 0.5, 0.1684], ["Ga", 0.5, 0.8333, 0.1684], ["Ga", 0.5, 0.3333, 0.1684], ["Ga", 0.6667, 0.6667, 0.1684], ["Ga", 0.8333, 1.0, 0.1684], ["Ga", 0.6667, 0.1667, 0.1684], ["Ga", 0.8333, 0.5, 0.1684], ["Ga", 0.0, 0.8333, 0.1684], ["Ga", 1.0, 0.3333, 0.1684], ["N", 0.0, 0.5, 0.1822], ["N", 0.1667, 0.8333, 0.1822], ["N", 0.0, 0.0, 0.1822], ["N", 0.1667, 0.3333, 0.1822], ["N", 0.3333, 0.6667, 0.1822], ["N", 0.3333, 0.1667, 0.1822], ["N", 0.5, 0.5, 0.1822], ["N", 0.6667, 0.8333, 0.1822], ["N", 0.5, 0.0, 0.1822], ["N", 0.6667, 0.3333, 0.1822], ["N", 0.8333, 0.6667, 0.1822], ["N", 0.8333, 0.1667, 0.1822], ["Ga", 0.0, 0.5, 0.2245], ["Ga", 0.1667, 0.8333, 0.2245], ["Ga", 0.0, 0.0, 0.2245], ["Ga", 0.1667, 0.3333, 0.2245], ["Ga", 0.3333, 0.6667, 0.2245], ["Ga", 0.3333, 0.1667, 0.2245], ["Ga", 0.5, 0.5, 0.2245], ["Ga", 0.6667, 0.8333, 0.2245], ["Ga", 0.5, 0.0, 0.2245], ["Ga", 0.6667, 0.3333, 0.2245], ["Ga", 0.8333, 0.6667, 0.2245], ["Ga", 0.8333, 0.1667, 0.2245], ["N", 0.1667, 0.6667, 0.2383], ["N", 0.3333, 1.0, 0.2383], ["N", 0.1667, 0.1667, 0.2383], ["N", 0.3333, 0.5, 0.2383], ["N", 0.5, 0.8333, 0.2383], ["N", 0.5, 0.3333, 0.2383], ["N", 0.6667, 0.6667, 0.2383], ["N", 0.8333, 1.0, 0.2383], ["N", 0.6667, 0.1667, 0.2383], ["N", 0.8333, 0.5, 0.2383], ["N", 0.0, 0.8333, 0.2383], ["N", 1.0, 0.3333, 0.2383], ["H", 0.3333, 1.0, 0.2603], ["H", 0.1667, 0.1667, 0.2603], ["H", 0.3333, 0.5, 0.2603], ["H", 0.5, 0.8333, 0.2603], ["H", 0.6667, 0.6667, 0.2603], ["H", 0.6667, 0.1667, 0.2603], ["H", 0.8333, 0.5, 0.2603], ["H", 0.0, 0.8333, 0.2603], ["H", 1.0, 0.3333, 0.2603], ["O", 0.2052, 0.9605, 0.7003], ["O", 0.9461, 0.9582, 0.958], ["O", 0.6943, 0.3776, 0.6451], ["Al", 0.3207, 0.5119, 0.9003], ["O", 0.9467, 0.1547, 0.9145], ["O", 0.2247, 0.8501, 0.762], ["O", 0.0111, 0.3984, 0.6965], ["O", 0.1622, 0.6249, 0.7263], ["Sn", 0.9896, 0.8248, 0.9328], ["O", 0.7094, 0.9022, 0.7983], ["O", 0.7653, 0.1572, 0.809], ["O", 0.7793, 0.8726, 0.7411], ["Al", 0.0897, 0.3211, 0.8458], ["O", 0.341, 0.8453, 0.9127], ["Sn", 0.9575, 0.777, 0.8168], ["Sn", 0.5144, 0.8674, 0.89], ["O", 0.9956, 0.4045, 0.7743], ["O", 0.0056, 0.5005, 0.9609], ["O", 0.2859, 0.6359, 0.645], ["O", 0.9392, 0.9308, 0.8367], ["O", 0.4422, 0.7341, 0.7385], ["O", 0.505, 0.527, 0.9592], ["O", 0.6053, 0.6769, 0.6932], ["O", 0.4541, 0.8849, 0.7995], ["O", 0.1733, 0.5041, 0.9167], ["Sn", 0.5982, 0.0711, 0.783], ["O", 0.92, 0.119, 0.6868], ["Al", 0.0216, 0.8178, 0.6614], ["O", 0.1767, 0.8282, 0.9606], ["O", 0.5227, 0.0057, 0.6462], ["O", 0.8624, 0.6574, 0.9593], ["Al", 0.5629, 0.212, 0.8766], ["O", 0.364, 0.1956, 0.9592], ["O", 0.3473, 0.6775, 0.9615], ["O", 0.3519, 0.8312, 0.6917], ["O", 0.0035, 0.2086, 0.7453], ["O", 0.9208, 0.7017, 0.7387], ["Sn", 0.1877, 0.6148, 0.6808], ["Al", 0.6782, 0.0081, 0.6605], ["O", 0.463, 0.1669, 0.6967], ["Al", 0.824, 0.0246, 0.8285], ["O", 0.1305, 0.3174, 0.6484], ["O", 0.5552, 0.5596, 0.8588], ["Al", 0.4907, 0.8835, 0.7168], ["O", 0.3996, 0.7454, 0.8575], ["Sn", 0.7251, 0.6405, 0.8826], ["O", 0.9709, 0.4611, 0.6475], ["Sn", 0.1837, 0.6743, 0.9353], ["O", 0.8074, 0.7138, 0.7907], ["Al", 0.842, 0.4971, 0.9362], ["O", 0.6942, 0.3816, 0.8083], ["O", 0.1805, 0.2099, 0.846], ["Sn", 0.5444, 0.3528, 0.6732], ["O", 0.035, 0.676, 0.6835], ["Al", 0.5169, 0.2911, 0.812], ["O", 0.1877, 0.8592, 0.6443], ["O", 0.9364, 0.8625, 0.6907], ["Sn", 0.7998, 0.1734, 0.8897], ["Al", 0.0223, 0.0431, 0.6784], ["O", 0.2882, 0.4391, 0.7492], ["O", 0.6603, 0.8361, 0.9601], ["Sn", 0.1091, 0.7813, 0.7252], ["O", 0.1656, 0.3365, 0.9616], ["Al", 0.3541, 0.7906, 0.7672], ["Sn", 0.377, 0.3624, 0.8582], ["Sn", 0.8255, 0.0572, 0.7256], ["O", 0.0096, 0.4337, 0.838], ["Al", 0.0864, 0.0771, 0.8213], ["O", 0.6503, 0.9928, 0.699], ["O", 0.7431, 0.3206, 0.8687], ["Sn", 0.511, 0.3654, 0.9353], ["Al", 0.0971, 0.5241, 0.804], ["O", 0.4164, 0.3699, 0.7034], ["Al", 0.6947, 0.7586, 0.7752], ["O", 0.6911, 0.8755, 0.6452], ["O", 0.9158, 0.1731, 0.8559], ["O", 0.4721, 0.2487, 0.8502], ["O", 0.6154, 0.608, 0.7485], ["O", 0.6792, 0.379, 0.9593], ["Al", 0.3055, 0.1613, 0.7136], ["O", 0.4792, 0.9686, 0.7478], ["O", 0.4884, 0.0189, 0.9596], ["Sn", 0.0968, 0.4177, 0.7363], ["O", 0.454, 0.1337, 0.7917], ["O", 0.008, 0.6268, 0.8106], ["Al", 0.28, 0.3598, 0.6731], ["O", 0.4099, 0.368, 0.8105], ["O", 0.166, 0.9762, 0.9162], ["O", 0.4812, 0.197, 0.9099], ["O", 0.3857, 0.1659, 0.6452], ["O", 0.1886, 0.1823, 0.6888], ["Sn", 0.5348, 0.7957, 0.8258], ["Al", 0.8569, 0.5227, 0.6636], ["Sn", 0.7712, 0.7008, 0.715], ["O", 0.979, 0.1319, 0.8035], ["O", 0.76, 0.1449, 0.7548], ["O", 0.2489, 0.4433, 0.8663], ["O", 0.5225, 0.655, 0.7971], ["Al", 0.2777, 0.0247, 0.7757], ["O", 0.2604, 0.6296, 0.7861], ["Al", 0.8176, 0.001, 0.9406], ["O", 0.8567, 0.6373, 0.8526], ["Sn", 0.3583, 0.9964, 0.6686], ["O", 0.8139, 0.1731, 0.6452], ["O", 0.2796, 0.4983, 0.6946], ["Sn", 0.8436, 0.4571, 0.8366], ["Sn", 0.0084, 0.3237, 0.9404], ["O", 0.848, 0.1504, 0.9634], ["O", 0.8328, 0.8055, 0.9065], ["O", 0.6916, 0.9834, 0.9129], ["O", 0.581, 0.065, 0.8754], ["Sn", 0.3444, 0.0196, 0.9349], ["O", 0.4343, 0.4279, 0.6482], ["O", 0.6834, 0.9077, 0.8543], ["Sn", 0.455, 0.5667, 0.7213], ["O", 0.474, 0.6757, 0.9105], ["O", 0.8861, 0.6714, 0.6425], ["Al", 0.9102, 0.2156, 0.7809], ["O", 0.8581, 0.3433, 0.9187], ["Sn", 0.3438, 0.4853, 0.7903], ["Al", 0.5055, 0.6861, 0.948], ["O", 0.387, 0.3906, 0.9042], ["O", 0.1717, 0.4036, 0.8116], ["O", 0.0303, 0.9788, 0.6444], ["O", 0.2713, 0.1293, 0.7494], ["O", 0.0019, 0.6503, 0.9169], ["O", 0.1487, 0.9757, 0.8037], ["O", 0.6962, 0.4924, 0.9114], ["Al", 0.9685, 0.2944, 0.6645], ["O", 0.7349, 0.5081, 0.6916]]}, "definitions": "The barrier for holes is the channel's valence edge less the insulator's, and that for electrons is the insulator's conduction edge less the channel's. By our own rule, the glass's valence edge passes over one filled level for every 20 anions, which in oxides usually puts it 0.2 to 0.7 eV under the highest, and with nitrogen can put it further. Its conduction edge passes over up to as many empty levels that are spread over fewer than ten atoms.", "run_times": ["r²SCAN and HSE06 on the channel's crystal (4 atoms): 11 s on 16 vCPUs (Intel Xeon).", "melt, quench and vibrations of the glass with PET-MAD, 6 runs (121 atoms): 2,527 to 3,013 s each on 4 vCPUs (AMD EPYC).", "r²SCAN relaxation of the glass in the DFT code, 6 runs (121 atoms): 102 to 208 s each on 16 vCPUs (AMD EPYC, Intel Xeon).", "levels of the glass in the DFT code, once with HSE06 and twice with dielectric-dependent PBE0, 6 runs (121 atoms): 276 to 430 s each on 16 vCPUs (AMD EPYC, Intel Xeon).", "melt and quench of the insulator on the channel with PET-MAD, 10 runs (298 atoms): 1,050 to 1,545 s each on 16 vCPUs (AMD EPYC).", "r²SCAN relaxation of the stack in the DFT code, 10 runs (388 atoms): 325 to 689 s each on 16 vCPUs (AMD EPYC, Intel Xeon)."]}